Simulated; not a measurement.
{"formula": "TlCu3S3", "space_group": "Pm-3n", "property": "band gap", "method": {"name": "HSE06, without phonons or spin–orbit coupling", "program": "dft", "known_error": "In our tests HSE06 closed several narrow gaps, of up to 0.3 eV, and an optical one of 0.75 eV. A zero can also be false where the real crystal has a lower symmetry."}, "notes": ["The calculation keeps the crystal's symmetry, so it could miss a gap that needs orbitals or charges to order, or atoms to pair."], "structure": {"cell": {"a": 6.441}, "sites": [["Tl", "2a", 0, 0, 0], ["Cu", "6c", 0.25, 0, 0.5], ["S", "6d", 0.25, 0.5, 0]], "relaxed_in": "r²SCAN", "starting_structure": "a calculated one from the Alexandria database"}, "values": {"band_gap_eV": 0.0, "band_gap_with_spin_orbit_eV": null}, "ground_state": {"method": "r²SCAN", "program": "dft", "energy_above_hull_meV_per_atom": 4, "band_gap_eV": 0.0, "band_gap_with_spin_orbit_eV": 0.0, "magnetic_order": "none"}, "notes_on_the_results": {"notes": ["HSE06 with spin–orbit coupling wasn't run, since so plain a metal would have no gap with it either."]}, "run_times": {"this_property": ["HSE06 single point with band energies (14 atoms, 54 k-points, bands at 1 k-point): 25 s on 16 vCPUs (Intel Xeon).", "HSE06 single point (14 atoms, 54 k-points): 12 s on 16 vCPUs (AMD EPYC).", "Together these used 9.9 vCPU-minutes."]}}